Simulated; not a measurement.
{"formula": "PbYCuSe2S", "space_group": "Cmcm", "property": "spin–orbit splittings at the band edges", "method": {"name": "r²SCAN with spin–orbit coupling", "program": "dft", "known_error": "In our tests on 11 semiconductors with no atom heavier than tellurium, r²SCAN's split-off energies were typically 5% under the measured ones (in Carrier and Wei, arXiv:cond-mat/0403409), while its gaps are usually too narrow, and its spin splittings have had only one test against measurement (Sakano et al., arXiv:1205.3005)."}, "notes": ["The bands, and so the gap, were made self-consistent with spin–orbit coupling, with no atom moved.", "The crystal has an inversion, which with time reversal keeps every level twofold, so no band's spins are split.", "Coordinates of k are in the reciprocal axes of the conventional cell.", "The remaining notes are on the crystal's structure and ground state.", "r²SCAN puts Cu's and Ag's filled d levels too high, so such a compound's gap is typically 0.6 to 1.1 eV too narrow, and can close.", "With spin–orbit coupling a gap in r²SCAN is usually too narrow, so it needn't be nearer the real one than the gap without."], "structure": {"cell": {"a": 4.019, "b": 13.428, "c": 10.286}, "sites": [["Pb", "4c", 0, 0.2564, 0.25], ["Y", "4a", 0, 0, 0], ["Cu", "4c", 0, 0.5255, 0.25], ["Se", "8f", 0, 0.3576, 0.5664], ["S", "4c", 0, 0.9294, 0.25]], "relaxed_in": "r²SCAN", "starting_structure": "a calculated one from the Open Quantum Materials Database"}, "values": {"r²SCAN_gap_without_the_coupling_eV": 1.8, "r²SCAN_gap_with_the_coupling_eV": 1.38, "valence_top_at": "Γ", "conduction_bottom_at": "zone-boundary point k = (0.5, 0.5, 0)", "valence_spin_splitting_meV": 0, "valence_spin_splitting_coefficient_α_eV_Å": 0, "conduction_spin_splitting_meV": 0, "conduction_spin_splitting_coefficient_α_eV_Å": 0}, "ground_state": {"method": "r²SCAN", "program": "dft", "energy_above_hull_meV_per_atom": 12, "magnetic_order": "none"}, "notes_on_the_results": {"notes": ["Without the coupling, neither edge is a threefold level that lies clear of the other bands, so no split-off energy is given."]}, "run_times": {"this_property": ["r²SCAN+SOC single point with band energies (12 atoms, 48 k-points, with a search for the band edges over many further k-points): 29 s on 16 vCPUs (Intel Xeon)."]}}